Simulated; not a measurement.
{"formula": "Ag2AuZn7", "space_group": "Cm", "property": "orbital make-up of the electronic states", "method": {"name": "r²SCAN, with Löwdin's projections of the states", "program": "our DFT code", "known_error": "In our tests on 61 crystals, our DFT code and VASP agreed within 0.05 eV on a centre and 1 point on a share nine times in ten, but another choice of orbitals often changes a share by 10 to 60% of itself, and typically moves a centre by 0.1 eV, or by 0.3 for an early metal's d and 0.7 for a metal's p."}, "notes": ["Our DFT code projects the states on free atoms' orbitals, made orthogonal by Löwdin's method, and our own script averages over energy, so counts and shares are approximate.", "A shell's centre is the mean energy of the middle 80% of its filled states, over all its element's atoms, and its marks are the means around their 10% and 90% points. Its count includes its share of the bonds, so a formally empty shell has one too.", "In our tests against measurement (in arXiv:1505.05245 and arXiv:2007.11150), r²SCAN put the d states of Zn and Cd 1.6 to 3.2 eV too high.", "Energies are from the Fermi level, and states are counted down to −12 eV, or −17 for Zn 3d. A shell may have gaps between its marks, so its centre is a mean and needn't be a level. Weight in a distant band can pull a mark far out, and the centre too.", "Densities of states are of both spins, and are converged to about 5%, except beside narrow peaks and in dips. Those at the Fermi level are averaged over about 0.1 eV, so beside a steep edge they take in its tail.", "These states are calculated without spin–orbit coupling, which would split Au 5d."], "caution": "Some of these results are doubtful; see the notes after them.", "structure": {"cell": {"a": 8.337, "b": 4.246, "c": 9.528, "beta": 110.99}, "sites": [["Ag", "2a", 0, 0, 0], ["Ag", "2a", 0.0245, 0, 0.318], ["Au", "2a", 0.0325, 0, 0.6374], ["Zn", "2a", 0.2779, 0, 0.9262], ["Zn", "2a", 0.3173, 0, 0.5467], ["Zn", "2a", 0.3228, 0, 0.2531], ["Zn", "2a", 0.5221, 0, 0.8211], ["Zn", "2a", 0.7245, 0, 0.0888], ["Zn", "2a", 0.7258, 0, 0.3749], ["Zn", "2a", 0.7479, 0, 0.6965]], "relaxed_in": "r²SCAN", "starting_structure": "a calculated one from the Alexandria database"}, "values": {"filled_shells": {"Ag 4d": {"electrons_per_atom": 9.9, "centre_eV": -5.36, "lower_mark_eV": -6.8, "upper_mark_eV": -4.4}, "Au 5d": {"electrons_per_atom": 9.8, "centre_eV": -5.16, "lower_mark_eV": -7.1, "upper_mark_eV": -3.9}, "Zn 3d": {"electrons_per_atom": 10.0, "centre_eV": -7.8, "lower_mark_eV": -8.4, "upper_mark_eV": -7.1}}, "states_at_the_fermi_level_per_eV_per_atom": 0.25, "mean_states_per_eV_per_atom_in_ranges_from_the_fermi_level": {"−1.5 to 0 eV": 0.27, "−0.3 to 0 eV": 0.27, "0 to 0.3 eV": 0.25, "0 to 1.5 eV": 0.22}, "shares_at_the_fermi_level_percent": {"Ag 4d": 3, "Au 5d": 2, "Zn 3d": 1, "the rest": 94}, "states_at_the_fermi_level_per_eV_per_atom_of_its_element": {"Ag 4d": 0.035, "Au 5d": 0.048, "Zn 3d": 0.005}}, "ground_state": {"method": "r²SCAN", "program": "our DFT code", "energy_above_hull_meV_per_atom": 68, "magnetic_order": "none"}, "notes_on_the_results": {"notes": ["Within 1.5 eV of the Fermi level the density of states, per eV and atom and averaged over about 0.1 eV, is highest (0.28) at −0.35 eV. Within 1.5 eV of the Fermi level it is lowest (0.18) at +0.80 eV.", "The rest of the states lies in shells that aren't named, such as most elements' outer s, or in no orbital, as between the atoms. At the Fermi level it is so large that the named shells are a poor description. Most metals' empty p shells aren't projected on, so their neighbours' counts and shares take in part of that weight."]}, "run_times": {"this_property": ["Our DFT code, r²SCAN single point with density of states (10 atoms, 10×10×10 k-mesh, 18×18×18 k-mesh for the density of states): 3.2 min on 16 vCPUs (AMD EPYC)."]}}